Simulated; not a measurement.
{"formula": "CsK2CeI6", "space_group": "R3", "property": "magnetic ordering temperature, exchange couplings and magnons", "method": {"name": "r²SCAN+U (U = 1 eV on Ce) fit to collinear orders' energies, with a classical Monte Carlo", "program": "The DFT code and UppASD 6.0.2", "known_error": "Our tests had too few crystals with such spins to give its error."}, "notes": ["These values belong to the calculated collinear order, which may well not be the real one, and another order would have others.", "The couplings are from the energies of collinear orders, with the relaxed crystal held. 10 runs were made, in cells of up to 40 atoms. The k-meshes have 6 to 16 points.", "The remaining notes are on the crystal's structure and ground state.", "In our tests on UO₂, CeO₂ and CeF₃, the gap in r²SCAN+U was about 1 to 3 eV too narrow (against the measured gaps in Chen and Kaltsoyannis, J. Phys. Chem. C 126, 11426, 2022; Lukens et al., Chemical Science, 2023; and Itoh et al., Journal of Luminescence, 2009).", "r²SCAN+U can choose the wrong magnetic order, or give one to a crystal that really has none."], "caution": "Some of these results are doubtful; see the notes after them.", "structure": {"cell": {"a": 8.843, "c": 23.456}, "sites": [["Cs", "3a", 0, 0, 0], ["K", "3a", 0, 0, 0.1974], ["K", "3a", 0, 0, 0.7161], ["Ce", "3a", 0, 0, 0.5186], ["I", "9b", 0.0432, 0.3556, 0.1117], ["I", "9b", 0.0755, 0.7037, 0.2705]], "relaxed_in": "r²SCAN+U (U = 1 eV on Ce)", "starting_structure": "a calculated one from the Alexandria database"}, "values": {"curie_temperature_K": null}, "ground_state": {"method": "r²SCAN+U", "program": "dft", "energy_above_hull_meV_per_atom": 34, "magnetic_order": "ferromagnetic", "kind_of_order_is_decided_in_this_method": false}, "notes_on_the_results": {"notes": ["Because of the f moments of Ce, none of the figures below is given as a value.", "They are fitted to E = −Σ J e·e over pairs of unit vectors, so a positive J favours parallel spins. There are 2 couplings, out to 9.3 Å, which take in those of longer bonds. The fit misses the energies by 0.00 meV per spin, where those energies span 0.01 meV per spin. The spins are Ce 1.0 μB, by the orders' net moments. Spin–orbit coupling is left out, and the functional describes the f moments of Ce badly, so what follows may be far from the truth.", "No coupling reaches 0.01 meV, so its spins are as good as free, and there are no values.", "The remaining notes are on the crystal's structure and ground state.", "The magnetic order is undecided, since the lowest states are too close to rank with confidence. The spins lie 8.8 Å or more apart and hardly couple, so they would be paramagnetic at all but the lowest temperatures."]}, "run_times": {"this_property": ["r²SCAN+U single point, 10 runs (spin-polarised): from 53 s (20 atoms, 16 k-points) to 5.7 min (40 atoms, 6 k-points) on 16 vCPUs (Intel Xeon), summing to 25 min."]}}